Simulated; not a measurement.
{"material": "amorphous Ta₄₀W₄₀Si₁₀C₁₀", "nominal_atomic_percent": {"C": 10, "Si": 10, "Ta": 40, "W": 40}, "how_its_cells_were_made": "The learned potential PET-MAD-S 1.6 cooled 6 melts of about 100 atoms (starting temperature 4500 K) at 120 K/ps, with its pressure corrected to DFT's, to 45% of their starting temperature, and then to 300 K in a few ps. VASP, in r²SCAN at one k-point, without spin, then relaxed each glass's atoms and volume at 0 K. So fast a quench leaves more disorder than a real glass has, and the composition may really crystallise or unmix.", "cell": "Number 6 of 6. One cell's values scatter about the glass's.", "atoms_in_the_cell": {"C": 10, "Si": 10, "Ta": 40, "W": 40}, "structure": {"method": "A learned potential's quench, relaxed in r²SCAN by VASP.", "cubic_cell_side_angstrom": 11.659, "positions_angstrom": {"C": [[6.56, 1.6, 7.5], [3.79, 11.51, 0.09], [8.96, 6.39, 1.0], [2.39, 2.04, 4.17], [5.68, 5.55, 0.35], [7.06, 1.01, 2.41], [10.96, 9.47, 6.14], [11.6, 4.52, 9.85], [2.14, 6.86, 2.31], [5.41, 2.24, 11.63]], "Si": [[6.05, 7.4, 3.42], [6.6, 7.99, 7.85], [9.62, 9.99, 9.31], [2.67, 11.14, 7.83], [2.96, 3.57, 9.31], [7.87, 4.14, 4.74], [0.62, 9.67, 0.54], [10.15, 1.37, 8.49], [0.12, 7.63, 7.72], [3.15, 9.39, 4.27]], "Ta": [[3.71, 0.39, 3.96], [2.63, 10.64, 1.88], [7.79, 5.04, 11.37], [7.71, 2.39, 9.09], [5.53, 3.8, 10.07], [9.34, 8.52, 7.42], [11.08, 1.45, 6.13], [4.62, 3.73, 1.27], [4.26, 7.17, 1.37], [2.44, 8.57, 7.97], [4.44, 6.31, 8.3], [3.38, 6.54, 4.0], [7.23, 9.54, 10.12], [10.4, 8.22, 4.57], [4.0, 3.61, 4.31], [9.1, 1.51, 3.49], [6.39, 3.83, 7.12], [10.87, 5.55, 0.02], [1.49, 5.95, 9.24], [5.87, 0.4, 10.57], [0.1, 10.58, 7.75], [9.01, 7.47, 10.58], [9.56, 9.91, 0.29], [7.08, 11.17, 7.54], [0.49, 3.64, 7.74], [1.31, 3.85, 4.7], [0.92, 10.61, 5.0], [10.43, 2.84, 10.67], [2.28, 1.45, 6.19], [8.47, 9.54, 3.06], [6.74, 11.48, 4.26], [11.51, 3.28, 1.97], [0.89, 0.96, 0.54], [7.21, 8.78, 5.38], [9.02, 4.19, 2.07], [8.38, 6.19, 6.28], [4.46, 1.33, 8.41], [7.43, 2.27, 0.66], [4.94, 9.65, 0.11], [8.51, 6.53, 3.51]], "W": [[10.97, 10.62, 2.64], [0.45, 1.19, 3.63], [2.51, 2.25, 2.13], [4.54, 10.66, 6.16], [1.35, 1.36, 9.1], [6.49, 5.12, 2.42], [3.13, 8.07, 10.45], [6.36, 2.62, 3.53], [1.36, 8.03, 5.56], [10.33, 3.76, 4.7], [7.58, 5.69, 8.76], [10.0, 1.08, 1.09], [0.13, 6.0, 3.2], [7.28, 7.99, 1.05], [5.79, 5.78, 5.31], [11.3, 11.44, 10.33], [7.19, 10.97, 1.19], [3.41, 1.84, 11.07], [4.59, 7.97, 6.09], [8.61, 0.33, 10.49], [10.38, 7.83, 1.65], [1.37, 7.04, 0.39], [0.06, 8.47, 10.06], [10.3, 5.78, 8.8], [4.79, 9.69, 8.78], [9.33, 3.7, 7.3], [2.45, 10.79, 10.36], [9.46, 10.91, 5.39], [3.58, 3.73, 7.04], [5.32, 1.55, 5.87], [3.59, 5.43, 11.01], [5.87, 7.1, 10.48], [1.12, 8.54, 2.88], [1.42, 3.78, 11.27], [2.36, 5.89, 6.44], [4.97, 0.73, 1.61], [2.23, 4.84, 2.0], [11.16, 5.87, 6.1], [8.18, 1.69, 6.0], [5.26, 9.61, 2.92]]}}, "density": {"method": "The volume that VASP's r²SCAN gave after the learned potential's quench.", "known_error": "Against 31 measured amorphous metals it was 3% high on average, and its root-mean-square error in a change was 9%.", "g_per_cm3": 15.7}, "resistivity": {"method": "Calculated by the Kubo–Greenwood formula, in r²SCAN without spin, by our plane-wave PAW DFT code, at 500 eV on a shifted 3×3×3 mesh. The formula's delta function is broadened to a half-width of 0.1 eV at 1/e of its height. The conductivity is averaged over the axes. The structure is VASP's relaxed one, with no thermal motion, so the temperature enters only by the Fermi function. Spin–orbit coupling, localisation beyond the cell, and a real sample's impurities, voids and surfaces are left out.", "known_error": "It narrowly missed our bar on 93 measured amorphous metals with under 40% of Mn, Fe and Co. It was about 10% low on average, and the root-mean-square error of the logarithm was 26% (32% among films), against 53% for one constant. By a split made afterwards, the 71 that are based on transition metals give 21% against 28%, with 83% of clearly different pairs in the right order, where our bar is 85%. All ten that measure over 300 µΩ cm came out at 0.4 to 0.7 of that. Only one of the 93 held nitrogen, and none was a boride or phosphide of an early transition metal.", "cautions": ["Some of these results are doubtful; see the notes after them."], "at_300_k_microohm_cm": 181.0, "at_other_broadenings_microohm_cm": {"0.05 eV": 196.0, "0.2 eV": 176.0, "0.4 eV": 164.0}, "notes_on_the_results": {"cautions": ["In this cell, the program found no broadening at which the conductivity is level at 300 K.", "Among the checked alloys that were calculated at 100 to 200 µΩ cm, one constant did as well as this method (22%), so a small difference from another such alloy may not be real."]}}, "density_of_states": {"method": "Our sums over the same levels, in r²SCAN without spin, by our plane-wave PAW DFT code, each broadened by exp(−x²/s²) with s = 0.15 eV, and counting both spins.", "known_error": "It wasn't checked against measurements. A measured Sommerfeld coefficient is larger than the bare one, by the electrons' coupling to vibrations and spins.", "at_the_fermi_level_per_ev_and_atom": 0.54}, "run_times": ["r²SCAN ground state and Kubo–Greenwood sums in our DFT code (100 atoms): 297 s on 16 vCPUs (AMD EPYC)."]}